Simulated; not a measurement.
{"formula": "Si3N4", "space_group": "P6_3/m", "property": "a dopant's or impurity's charge states, levels and formation energy", "of": {"defect": "B on Si's site"}, "series": ["Guests on Si's site in Si3N4 (P6_3/m)", "B on Si's site in different crystals"], "results": {"r²SCAN": {"method": {"name": "r²SCAN supercell at one k-point, searched from several starting structures in PBEsol, corrected for its size, and set against HSE06's band edges, with the energies of the states that are stable or nearly so from a larger supercell of 168 atoms", "program": "VASP 6.6.1 for the supercells and the alignment of the band edges, and our DFT code for the host's permittivities, gap in HSE06 and competing phases, with our own scripts for the search, the relaxations and the size correction", "known_error": "As it's run here, 23 levels of single acceptors were 0.20 eV from measured ones on average, or 48% of their mean depth, and mostly too deep. It gave no value for 1 more, which may be the harder ones. The tests of the method as it's run here weren't blind: the calculation, and our rules for which values count, were refined after results on those cases had been seen, though nothing was fitted to them. With earlier builds and no larger supercell, a blind test missed our pass mark on 15 acceptors, whose depths were 0.20 eV from measured ones on average (75% of the mean depth), and mostly too large. Formation energies were checked only for 8 interstitial 3d metals in Si, and were 0.43 eV (16%) from measured ones on average, and mostly too low.", "formation_energies": "They are VASP's, all raised by 0.03 eV, which is our DFT code's difference from it on single points at a charge of −1, each with its own elements. That is because VASP's PAW files here are lighter."}, "values": {"host_band_gap_in_HSE06_eV": 5.77, "stable_charges": [0, -1], "transition_levels": [{"charges": "0/-1", "above_valence_band_eV": 1.03, "below_conduction_band_eV": 4.74}], "formation_energy_with_fermi_level_at_valence_band_top_eV": {"+1": 3.53, "0": 3.13, "-1": 4.17}, "formation_energy_with_fermi_level_in_mid_gap_eV": 1.28, "growth_for_these_energies": {"favours_the_defect": "most", "chemical_potentials_from_elements_at_0_K_eV": {"B": -1.72, "Si": -1.6}, "in_equilibrium_with": ["N₂ gas at 1000 K and 1 bar", "solid BN from the Materials Project"]}, "unpaired_electrons": {"0": 1, "-1": 0}, "capture_of_a_carrier": {"charge_before": 0, "captures": "electron", "zero_phonon_line_eV": 4.73, "relaxation_energy_eV": 0.81, "mean_phonon_energy_meV": 93, "huang_rhys_factor": 8.6, "classical_barrier_to_nonradiative_capture_eV": 4.79, "emission_peak_if_radiative_eV": 3.93, "emission_width_at_300_K_eV": 0.66}}, "bader_charges": {"method": "Bader's partition of r²SCAN's density in our DFT code, on VASP's structures and spins, in units of e. They are usually much smaller than formal charges.", "by_the_cell's_charge": {"0": {"guest": 2.27, "atom_that_it_replaces": 3.22, "nearest_neighbours": [{"element": "N", "count": 4, "mean_charge": -2.21, "in_the_perfect_crystal": -2.41}]}, "−1": {"guest": 2.29, "atom_that_it_replaces": 3.22, "nearest_neighbours": [{"element": "N", "count": 4, "mean_charge": -2.35, "in_the_perfect_crystal": -2.41}]}}}, "second_code": {"method": "Our DFT code repeated the stable states in r²SCAN as single points on VASP's structures and spins, with its own PAW files and its own energies of the elements. It then searched each for a lower electronic state, with the spin free and the atoms held. The structures, the band edges, any change in a larger supercell and any hydrogen-like estimate are taken from the first calculation, so those aren't checked.", "levels_above_valence_band": {"(0/−1)": {"VASP_eV": 1.03, "dft_eV": 1.03, "difference_as_percent_of_the_gap": -0.1}}, "formation_energy_from_the_elements_in_mid_gap": {"VASP_eV": 1.15, "dft_eV": 1.17, "difference_as_percent": 2.2}, "search_by_charge": {"0": "It found no state more than 0.05 eV lower.", "−1": "It found no state more than 0.05 eV lower."}}, "g0w0": {"method": "Our DFT code ran G₀W₀ from r²SCAN, without spin–orbit coupling, on the host's own cell, with a k-mesh of 5×2×2, and on the defect's closed shells, with the supercell's 84 sites and one k-point. A closed shell's quasiparticle gives the level with the atoms held, and our own code corrects that for the cell's size, taking its charge as a point. VASP's energy of the relaxation that follows is added where an electron leaves, and subtracted where one arrives. A level that takes several electrons at once is the mean of its steps. These levels weren't converged in the cell's size or checked against measurements, and a d or f level can depend strongly on the functional from which G₀W₀ starts.", "host's_gap_eV": 6.63, "levels": {"(0/−1)": {"r²SCAN's_level_as_percent_of_HSE06's_gap": 18, "G₀W₀'s_level_above_its_valence_band_eV": 0.91, "as_percent_of_its_gap": 14, "steps": [{"from_charge": -1, "to_charge": 0, "G₀W₀'s_level_with_the_atoms_held_eV": 0.51, "r²SCAN's_relaxation_energy_eV": 0.4}]}}}}, "HSE06": {"method": {"name": "HSE06 supercell at one k-point, with the atoms relaxed from where r²SCAN left them after a search in PBEsol, and corrected for its size, with r²SCAN's changes of energy in a larger supercell of 168 atoms", "program": "Our DFT code, after the semilocal runs in VASP 6.6.1, with our own scripts for the search, the relaxations and the size correction", "known_error": "As it's run here, 22 levels of single acceptors were 0.12 eV from measured ones on average, or 29% of their mean depth. It gave no value for 2 more, which may be the harder ones. The tests of the method as it's run here weren't blind: the calculation, and our rules for which values count, were refined after results on those cases had been seen, though nothing was fitted to them."}, "values": {"host_band_gap_eV": 5.77, "stable_charges": [0, -1], "transition_levels": [{"charges": "0/-1", "above_valence_band_eV": 0.81, "below_conduction_band_eV": 4.96}], "capture_of_a_carrier": {"charge_before": 0, "captures": "electron", "zero_phonon_line_eV": 4.96, "relaxation_energy_eV": 0.89, "mean_phonon_energy_meV": 93, "huang_rhys_factor": 9.6, "classical_barrier_to_nonradiative_capture_eV": 4.62, "emission_peak_if_radiative_eV": 4.07, "emission_width_at_300_K_eV": 0.7}}}, "DD-RSH-CAM": {"method": {"name": "DD-RSH-CAM supercell at one k-point, with the atoms relaxed from where r²SCAN left them after a search in PBEsol, and corrected for its size, with r²SCAN's changes of energy in a larger supercell of 168 atoms", "program": "Our DFT code, after the semilocal runs in VASP 6.6.1, with our own scripts for the search, the relaxations and the size correction", "known_error": "As it's run here, 20 levels of single acceptors were 0.53 eV from measured ones on average, or 122% of their mean depth, and mostly too deep. We count that as a miss. It gave no value for 4 more, which may be the harder ones. The tests of the method as it's run here weren't blind: the calculation, and our rules for which values count, were refined after results on those cases had been seen, though nothing was fitted to them."}, "values": {"host_band_gap_eV": 6.87, "stable_charges": [1, 0, -1], "transition_levels": [{"charges": "+1/0", "above_valence_band_eV": 0.45, "below_conduction_band_eV": 6.42}, {"charges": "0/-1", "above_valence_band_eV": 1.56, "below_conduction_band_eV": 5.32}], "capture_of_a_carrier": {"charge_before": 0, "captures": "electron", "zero_phonon_line_eV": 5.32, "relaxation_energy_eV": 1.07, "mean_phonon_energy_meV": 92, "huang_rhys_factor": 11.7, "classical_barrier_to_nonradiative_capture_eV": 4.19, "emission_peak_if_radiative_eV": 4.24, "emission_width_at_300_K_eV": 0.76}}}}, "agreement": "The functionals r²SCAN, HSE06 and DD-RSH-CAM agree that this defect can turn negative (an acceptor level), but not on whether it can also turn positive (a donor level): in r²SCAN and HSE06 it is stable at a charge of 0 and −1; in DD-RSH-CAM at +1, 0 and −1. A level counts here however deep it is, and needn't dope the crystal. The one level that can be compared is (0/−1): r²SCAN, HSE06 and DD-RSH-CAM put it 18%, 14% and 23% of the way up their gaps, and differ by 9% of the gap. These results aren't independent: the hybrids start from r²SCAN's structures and spins, or from each other's, and try no other charge, and r²SCAN takes HSE06's band edges.", "formation_energy_from_the_elements_in_mid_gap": {"about": "The guest comes from its element at 0 K, and any atom that it replaces returns to its own, so no compound limits their chemical potentials. The Fermi level is in the middle of HSE06's gap, and each method has its own lowest charge there. The elements have r²SCAN's structures and magnetic orders in each method, but for weak moments and moves worth under 0.05 eV, and any change that r²SCAN found in a larger supercell is added in each. Unless it's noted otherwise, the r²SCAN and rev-vdW-DF2 values are VASP's, shifted by our DFT code's difference from it on single points in r²SCAN. The HSE06 value comes from the same code and supercells as its levels, with no dispersion forces. The rev-vdW-DF2 value comes from single points in VASP on r²SCAN's structures and spins, at each charge within 0.5 eV of the lowest in r²SCAN. HSE06's and rev-vdW-DF2's formation energies haven't been checked against measurements.", "r²SCAN": {"program": "VASP, shifted towards our DFT code", "charge": -1, "energy_eV": 1.17}, "HSE06": {"program": "our DFT code", "charge": -1, "energy_eV": 1.09, "by_charge_with_fermi_level_at_valence_band_top_eV": {"0": 3.17, "−1": 3.97}}, "rev-vdW-DF2": {"program": "VASP, shifted towards our DFT code", "charge": -1, "energy_eV": 0.67}, "agreement": {"on_the_sign": "they agree", "spread_eV": 0.5, "spread_as_percent_of_the_mean_size": 51}}, "explaining_quantities": {"about": "These are for the first supercell, and the charges that came out stable, except those whose energy is only an estimate. Each functional relaxes from the last one's structure, and stops once it's predicted to gain under 8 meV more (16 in r²SCAN, after its first step), so distances may be a few hundredths of an Å off its own minimum, or still the last one's. One k-point can split bonds that should be equal, by as much as 6% for a soft centre in a narrow gap, and so a splitting of that size doesn't show a real distortion. A guest's move off its site may be false too. Orbitals are Kohn–Sham ones at the supercell's one k-point, which misses the band edges, and count from that functional's own valence-band top with no correction for the cell's charge, so they aren't transition levels. The nearest atoms needn't all be bonded.", "host_band_edges_on_r²SCAN's_structure_with_the_mean_potentials_aligned": {"r²SCAN": {"valence_band_top_eV": 0.0, "conduction_band_bottom_eV": 4.98}, "HSE06": {"valence_band_top_eV": -0.69, "conduction_band_bottom_eV": 5.08}}, "host_static_permittivity_in_r²SCAN_principal_values": [7.8, 7.8, 7.8], "r²SCAN": {"moments_and_shares": "within VASP's atomic spheres", "nearest_atoms_of_the_replaced_atom_Å": {"N": [1.73, 1.73, 1.74, 1.74]}, "by_charge": {"0": {"nearest_atoms_Å": {"N": [1.59, 1.6, 1.6, 1.68]}, "guest_off_its_site_Å": 0.09, "largest_move_of_a_host_atom_Å": 0.13, "the_cell's_moment_μB": 1, "moment_on_the_guest_μB": -0.02, "highest_filled_orbital": {"eV": -0.22, "percent_on_the_guest": 0}, "lowest_empty_orbital": {"eV": 0.48, "percent_on_the_guest": 0}}, "-1": {"no_atom_moved_in_this_functional": true, "nearest_atoms_Å": {"N": [1.6, 1.61, 1.61, 1.61]}, "guest_off_its_site_Å": 0.03, "largest_move_of_a_host_atom_Å": 0.14, "the_cell's_moment_μB": 0, "highest_filled_orbital": {"eV": 0.07, "percent_on_the_guest": 0}, "lowest_empty_orbital": {"eV": 5.32, "percent_on_the_guest": 3}}}}, "HSE06": {"moments_and_shares": "Hirshfeld's and Voronoi's, in our DFT code", "nearest_atoms_of_the_replaced_atom_Å": {"N": [1.73, 1.73, 1.74, 1.74]}, "by_charge": {"0": {"nearest_atoms_Å": {"N": [1.59, 1.59, 1.6, 1.69]}, "guest_off_its_site_Å": 0.09, "largest_move_of_a_host_atom_Å": 0.13, "the_cell's_moment_μB": 1, "moment_on_the_guest_μB": 0.01, "highest_filled_orbital": {"eV": -0.24, "percent_on_the_guest": 1}, "lowest_empty_orbital": {"eV": 1.39, "percent_on_the_guest": 1}}, "-1": {"nearest_atoms_Å": {"N": [1.6, 1.61, 1.62, 1.62]}, "guest_off_its_site_Å": 0.02, "largest_move_of_a_host_atom_Å": 0.13, "the_cell's_moment_μB": 0, "highest_filled_orbital": {"eV": 0.04, "percent_on_the_guest": 1}, "lowest_empty_orbital": {"eV": 6.14, "percent_on_the_guest": 1}}}}, "DD-RSH-CAM": {"moments_and_shares": "Hirshfeld's and Voronoi's, in our DFT code", "nearest_atoms_of_the_replaced_atom_Å": {"N": [1.73, 1.74, 1.74, 1.74]}, "by_charge": {"+1": {"nearest_atoms_Å": {"N": [1.56, 1.56, 1.66, 1.66]}, "guest_off_its_site_Å": 0.07, "largest_move_of_a_host_atom_Å": 0.14, "the_cell's_moment_μB": 2, "moment_on_the_guest_μB": 0.03, "highest_filled_orbital": {"eV": -0.31, "percent_on_the_guest": 0}, "lowest_empty_orbital": {"eV": 2.12, "percent_on_the_guest": 2}}, "0": {"nearest_atoms_Å": {"N": [1.58, 1.59, 1.59, 1.71]}, "guest_off_its_site_Å": 0.12, "largest_move_of_a_host_atom_Å": 0.13, "the_cell's_moment_μB": 1, "moment_on_the_guest_μB": 0.01, "highest_filled_orbital": {"eV": -0.26, "percent_on_the_guest": 0}, "lowest_empty_orbital": {"eV": 3.0, "percent_on_the_guest": 2}}, "-1": {"nearest_atoms_Å": {"N": [1.6, 1.62, 1.62, 1.62]}, "guest_off_its_site_Å": 0.02, "largest_move_of_a_host_atom_Å": 0.12, "the_cell's_moment_μB": 0, "highest_filled_orbital": {"eV": 0.04, "percent_on_the_guest": 1}, "lowest_empty_orbital": {"eV": 7.26, "percent_on_the_guest": 1}}}}}, "structure": {"host": {"relaxed_in": "r²SCAN", "relaxed_by": "our DFT code", "cell": {"a": 7.606, "c": 2.906}, "sites": [["Si", "6h", 0.1754, 0.406, 0.25], ["N", "2c", "1/3", "2/3", 0.25], ["N", "6h", 0.3303, 0.2991, 0.25]], "starting_structure": "a measured one from the Crystallography Open Database"}, "defect_in_r²SCAN": {"supercell_vectors_Å": [[3.803, -6.587, 5.812], [-7.606, 0.0, 5.812], [-3.803, -6.587, -5.812]], "the_16_nearest_atoms_from_the_guest_by_charge_Å": {"0": [["N", 1.48, -0.58, 0.0], ["N", -0.78, -0.39, 1.34], ["N", -0.78, -0.39, -1.35], ["N", 0.16, 1.67, 0.0], ["Si", -0.03, 0.07, 2.83], ["Si", -0.02, 0.07, -2.83], ["Si", 2.35, -1.06, -1.42], ["Si", 2.35, -1.06, 1.43], ["Si", -2.18, -1.4, -1.42], ["Si", -2.18, -1.41, 1.42], ["Si", 1.79, 2.45, 0.0], ["Si", -1.25, 2.82, 0.0], ["N", -2.65, 1.83, 0.0], ["N", -2.21, -2.39, 0.0], ["N", 0.19, 1.81, 2.82], ["N", 1.56, -0.61, -2.9]], "-1": [["N", 0.16, 1.59, 0.0], ["N", 1.47, -0.65, 0.0], ["N", -0.77, -0.46, 1.34], ["N", -0.77, -0.46, -1.34], ["Si", -0.03, 0.01, 2.83], ["Si", -0.03, 0.0, -2.84], ["Si", 1.72, 2.32, 0.0], ["Si", -1.16, 2.68, 0.0], ["Si", 2.34, -1.13, 1.42], ["Si", 2.34, -1.13, -1.42], ["Si", -2.16, -1.47, 1.42], ["Si", -2.16, -1.47, -1.42], ["N", -2.63, 1.76, 0.0], ["N", -2.21, -2.47, 0.0], ["N", 1.56, -0.69, -2.91], ["N", 1.55, -0.71, 2.91]]}}}, "notes": {"on all the methods": ["Charges from +1 to −1 were calculated, in a supercell of 84 atoms whose images lie 9.6 Å apart. There, at one mean-value k-point, away from Γ, VASP relaxed 26 defect structures with PBEsol, and then, with r²SCAN, the best at each charge that the defect held. A relaxation stops, often at its first step in the second functional, once it is predicted to gain under 4 meV more in the first or 8 meV in the second (16 after its first step), and that gain is counted. One that runs out of steps may have up to 50 meV left. The size correction (after Kumagai and Oba) uses a static permittivity of 7.7 to 7.8 by axis. Of the structures in PBEsol, 12 began from random distortions, at charges of +1, 0 and −1. Where PBEsol left other forms near the best there, the lowest few were relaxed in r²SCAN too. That stage found no clearly lower state that is counted.", "Only the nearest neighbours are listed, so longer bonds may be left out.", "Every value leaves out spin–orbit coupling, which in r²SCAN hardly changes the host's gap.", "The host was relaxed with its symmetry kept. On a coarser k-mesh that both codes took, VASP's gap with the supercell's PAW files differs from our DFT code's in HSE06 by −0.003 eV (−0.1%), and in DD-RSH-CAM by +0.005 eV (+0.1%).", "DD-RSH-CAM's share of exact exchange comes from the electronic permittivity in r²SCAN, and wasn't made self-consistent. Fitted to the screening in the random-phase approximation on r²SCAN's bands, its inverse range is 1.46 Å⁻¹.", "The search can still miss a lower structure. In 91 settled defects of a random sample, twelve further random starting structures at each charge that they held lowered the least energy at some Fermi level by over 0.1 eV in 11, in r²SCAN's first supercell. The median of those falls was 0.4 eV (17% of the gap), and the largest 1.9 eV. Counting unstable charges too, 27 of 424 states fell by over 0.1 eV. This record's values include no such further random structures.", "To scale any error here, 0.1 eV is 1.7% of this crystal's gap in HSE06. The tests and other runs of ours that the methods' notes cite mostly used earlier builds of the programs."], "on r²SCAN": ["Aligned by the mean electrostatic potential, HSE06's valence-band top lies 0.69 eV below r²SCAN's, and its conduction-band bottom 0.10 eV above r²SCAN's, whose gap is 4.98 eV with the supercell's settings. Unless it is said below, a deep level stays put while those edges move, so its depth changes by that edge's shift.", "With r²SCAN, VASP also relaxed the states that are stable or nearly so in a larger supercell, of 168 atoms whose images lie 13.2 Å apart, and corrected them likewise. That changed their energies by −0.02 eV at 0 and −0.02 eV at −1. The results include those changes, while the structures and the relaxation that follows a capture are the first cell's. Any other charge takes the change of the nearest one that was repeated. Counting from the valence-band top, the first cell alone gave (0/−1) at 1.03 eV.", "No positive state was found to be stable in the gap (though the crossing (+1/0) lies only 0.39 eV inside the valence band).", "At a charge of −1, it has 4 N at 1.61 Å, where Si had 4 N at 1.73 Å. At a charge of 0, with one unpaired electron and 58% of the atoms' spin on one N, it has 4 N at 1.59 to 1.68 Å, where Si had 4 N at 1.73 Å.", "At a charge of 0 the defect can capture an electron from the conduction-band bottom, which frees 4.73 eV. The atoms then move, by 1.1 amu^½ Å in mass-weighted distance, and give 0.81 eV to phonons, so the emission peaks at 3.93 eV. Of that relaxation, 0.24 eV is the correction for the cell's size, mostly for the ions' polarisation beyond it. The motion and its forces are only those within the cell. By the forces that set off that motion, the phonons' mean energy is 93 meV, and so the Huang–Rhys factor is 8.6. That makes the band 0.65 eV wide at half its height in the cold, and 0.66 eV at 300 K. The two states' parabolas cross 4.8 eV up, which is the classical barrier to capture without light. Any error in HSE06's gap passes into these energies. Stiff modes rule the phonons' mean energy, so the Huang–Rhys factor is a lower bound. The electron is taken from its band's edge, though by this method it first traps itself in this crystal, by perhaps 0.28 eV, which would lower the zero-phonon line by as much. In our tests of an earlier version of this method in GaN, emission peaks were 0.15 to 0.9 eV too low, or 4 to 26% of its gap.", "N₂ is taken as no richer than at 1000 K and 1 bar, and all else is at 0 K. With the Fermi level less than 1.60 eV below the conduction-band bottom its energy is below zero, so it would form until it had pushed the Fermi level back.", "At a charge of +1, where it isn't stable, the last carriers may be the band's own, which only so small a cell holds near the defect. HSE06 often makes so wide a gap too narrow, by a few tenths of an eV or, in the widest, by over 2 eV, so levels may lie further from one edge or both than is given, and one just inside the true gap may be missed. The edges' error also passes into the formation energies of charged states, and of those with a shallow or localised carrier.", "The chemical potentials rest on energies at 0 K in r²SCAN, by our DFT code, of the elements, the host and any competing phases, each relaxed within its symmetry and searched for lower magnetic states in small cells. Those phases were picked from lists of known and predicted crystals by earlier calculations and learned potentials' estimates, so one may have been missed. Unmeasured cells that seem to be only the host with a little of the guest weren't counted."], "on HSE06": ["Our DFT code then relaxed the perfect cell and three of the defect's structures in HSE06, on the same lattice. The perfect cell's atoms hardly moved. The valence-band top and the gap of 5.77 eV are HSE06's by our DFT code for the crystal's own cell, whose atoms were relaxed likewise, but on a k-mesh and with its symmetry kept. That hardly changed the gap.", "At each structure's end our DFT code searched for a lower electronic state, with the net spin free. The atoms were held in that search, so it can miss a state that is lower only once they have moved. For the states that count it found none more than 0.03 eV lower.", "With r²SCAN, VASP also relaxed the states that are stable or nearly so in a larger supercell, of 168 atoms whose images lie 13.2 Å apart, and corrected them likewise. That changed their energies by −0.02 eV at 0 and −0.02 eV at −1. HSE06 wasn't run in that cell, and its energies at those charges are given the same changes. Any other charge takes the change of the nearest one that was repeated.", "As the Fermi level rises through the gap, the defect's charge goes from 0 to −1. (0/−1) lies 0.81 eV above the valence-band top and 4.96 eV below the conduction-band bottom. No positive state was found to be stable in the gap (though the crossing (+1/0) lies only 0.22 eV inside the valence band).", "Counting from the valence-band top, the study from r²SCAN's energies, in the same gap, has (0/−1) at 1.03 eV.", "At a charge of −1, it has 4 N at 1.61 Å, where Si had 4 N at 1.73 Å. At a charge of 0, with one unpaired electron and 63% of the atoms' spin on one N, it has 4 N at 1.59 to 1.69 Å, where Si had 4 N at 1.73 Å.", "The defect's own relaxation in HSE06 gained 0.07 eV at +1, 0.02 eV at 0 and 0.01 eV at −1.", "At a charge of 0 the defect can capture an electron from the conduction-band bottom, which frees 4.96 eV. The atoms then move, by 1.1 amu^½ Å in mass-weighted distance, and give 0.89 eV to phonons, so the emission peaks at 4.07 eV. Of that relaxation, 0.24 eV is the correction for the cell's size, mostly for the ions' polarisation beyond it. The motion and its forces are only those within the cell. By the forces that set off that motion, the phonons' mean energy is 93 meV, and so the Huang–Rhys factor is 9.6. That makes the band 0.68 eV wide at half its height in the cold, and 0.70 eV at 300 K. The two states' parabolas cross 4.6 eV up, which is the classical barrier to capture without light. Any error in HSE06's gap passes into these energies. Stiff modes rule the phonons' mean energy, so the Huang–Rhys factor is a lower bound. This hybrid's light, as it's calculated here, wasn't checked against measurement.", "HSE06 often makes so wide a gap too narrow, by a few tenths of an eV or, in the widest, by over 2 eV, so levels may lie further from one edge or both than is given, and one just inside the true gap may be missed.", "The search can miss holes that are trapped on separate anions, and the hybrid was given a further start for them only where its notes say so, on one choice of atoms. So a state with several holes may lie lower than any here, by some tenths of an eV or more, which would move or add levels on the valence band's side."], "on DD-RSH-CAM": ["Our DFT code then relaxed the perfect cell and three of the defect's structures in DD-RSH-CAM, on the same lattice. The perfect cell's atoms moved by up to 0.01 Å, which gained 0.00 eV, and the defect's structures were given the same moves beforehand. The valence-band top and the gap of 6.87 eV are DD-RSH-CAM's by our DFT code for the crystal's own cell, whose atoms were relaxed likewise, but on a k-mesh and with its symmetry kept. That hardly changed the gap. DD-RSH-CAM's share of exact exchange falls from 100% at short range to 25% at long range, which is the inverse of the crystal's electronic permittivity, and is half way between at 0.3 Å.", "At each structure's end our DFT code searched for a lower electronic state, with the net spin free. The atoms were held in that search, so it can miss a state that is lower only once they have moved. For the states that count it found none more than 0.03 eV lower.", "With r²SCAN, VASP also relaxed the states that are stable or nearly so in a larger supercell, of 168 atoms whose images lie 13.2 Å apart, and corrected them likewise. That changed their energies by −0.02 eV at 0 and −0.02 eV at −1. DD-RSH-CAM wasn't run in that cell, and its energies at those charges are given the same changes. Any other charge takes the change of the nearest one that was repeated.", "As the Fermi level rises through the gap, the defect's charge goes from +1 to 0, then −1. (+1/0) lies 0.45 eV above the valence-band top and 6.42 eV below the conduction-band bottom. (0/−1) lies 1.56 eV above the valence-band top and 5.32 eV below the conduction-band bottom.", "Counting from the valence-band top, the study from r²SCAN's energies, in HSE06's gap of 5.8 eV, has (0/−1) at 1.03 eV. That puts (0/−1) 4.73 eV below HSE06's conduction-band bottom.", "At a charge of −1, it has 4 N at 1.62 Å, where Si had 4 N at 1.73 Å. At a charge of 0, with one unpaired electron and 70% of the atoms' spin on one N, it has 4 N at 1.58 to 1.71 Å, where Si had 4 N at 1.73 Å. At a charge of +1, with two unpaired electrons and 71% of the atoms' spin on two N, it has 4 N at 1.56 to 1.66 Å, where Si had 4 N at 1.73 Å.", "The defect's own relaxation in DD-RSH-CAM gained 0.35 eV at +1, 0.04 eV at 0 and 0.01 eV at −1.", "At a charge of 0 the defect can capture an electron from the conduction-band bottom, which frees 5.32 eV. The atoms then move, by 1.2 amu^½ Å in mass-weighted distance, and give 1.07 eV to phonons, so the emission peaks at 4.24 eV. Of that relaxation, 0.24 eV is the correction for the cell's size, mostly for the ions' polarisation beyond it. The motion and its forces are only those within the cell. By the forces that set off that motion, the phonons' mean energy is 92 meV, and so the Huang–Rhys factor is 12. That makes the band 0.74 eV wide at half its height in the cold, and 0.76 eV at 300 K. The two states' parabolas cross 4.2 eV up, which is the classical barrier to capture without light. Any error in DD-RSH-CAM's gap passes into these energies. Stiff modes rule the phonons' mean energy, so the Huang–Rhys factor is a lower bound. This hybrid's light, as it's calculated here, wasn't checked against measurement.", "In the study in r²SCAN, the last hole at a charge of +1 is bound hardly more deeply, if at all, than one that traps itself in the perfect crystal, which gains 0.16 eV with its self-interaction avoided. So it may belong or pass to the host, and that charge may not be stable.", "The search can miss holes that are trapped on separate anions, and the hybrid was given a further start for them only where its notes say so, on one choice of atoms. So a state with several holes may lie lower than any here, by some tenths of an eV or more, which would move or add levels on the valence band's side."]}, "run_times": ["HSE06 single point, with a search for lower states, in our DFT code (84 atoms): 217 s on 8 vCPUs (AMD EPYC).", "HSE06 relaxation, with a search for lower states, in our DFT code, 3 runs (84 atoms): 9 to 17 s each on one H200.", "HSE06 band edges of the host in our DFT code (14 atoms): 9 s on 16 vCPUs (AMD EPYC).", "HSE06 relaxation of the host's own cell in our DFT code (14 atoms): 15 s on 8 vCPUs (AMD EPYC).", "HSE06 band edges of the host in our DFT code (14 atoms): 36 s on 8 vCPUs (Intel Xeon).", "HSE06 relaxation, with a search for lower states, in our DFT code (84 atoms): 27 s on one H100.", "DD-RSH-CAM single point, with a search for lower states, in our DFT code (84 atoms): 264 s on 8 vCPUs (AMD EPYC).", "DD-RSH-CAM relaxation, with a search for lower states, in our DFT code, 3 runs (84 atoms): 12 to 35 s each on one H200.", "DD-RSH-CAM band edges of the host in our DFT code (14 atoms): 12 s on 16 vCPUs (AMD EPYC).", "DD-RSH-CAM relaxation of the host's own cell in our DFT code (14 atoms): 55 s on 8 vCPUs (Intel Xeon).", "DD-RSH-CAM band edges of the host in our DFT code (14 atoms): 49 s on 8 vCPUs (Intel Xeon).", "DD-RSH-CAM relaxation, with a search for lower states, in our DFT code (84 atoms): 30 s on one H100.", "HSE06 single point, with a search for lower states, in our DFT code (84 atoms): 11 s on one H200.", "DD-RSH-CAM single point, with a search for lower states, in our DFT code (84 atoms): 15 s on one H100.", "HSE06 single point of a reference in our DFT code, 2 runs (2 to 12 atoms): 13 to 19 s each on 8 vCPUs (AMD EPYC).", "r²SCAN single point, with a search for lower states, in our DFT code, 3 runs (84 atoms): 31 to 129 s each on 8 vCPUs (AMD EPYC, Intel Xeon).", "r²SCAN single point of a reference in our DFT code, 2 runs (2 to 12 atoms): 3 s each on 8 vCPUs (AMD EPYC).", "G₀W₀ of the host in our DFT code (14 atoms): 8 s on 16 vCPUs (AMD EPYC).", "G₀W₀ of a doped supercell in our DFT code (84 atoms): 60 s on 16 vCPUs (AMD EPYC)."]}